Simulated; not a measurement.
{"formula": "EuBe3O4", "space_group": "P-62c", "property": "effective masses", "method": {"name": "r²SCAN without spin–orbit coupling or phonons, as the bare bands' conductivity masses, averaged over each edge's carriers at 300 K", "program": "The DFT code and BoltzTraP2 26.3.1", "known_error": "We have no test on magnets or on bands as narrow as its holes', whose masses depend strongly on the functional, and whose real carriers often hop as small polarons."}, "notes": ["A carrier's mass is the harmonic mean over directions.", "The distance to the next band is the least at one k-point, among the states within 0.1 eV of the edge.", "A density-of-states mass is that of one band with both spins which would hold as many carriers.", "Spin–orbit coupling on its heavy atoms can change the masses markedly.", "The moments are held in their order, which a real crystal may have lost at 300 K. Another order, even of nearly the same energy, can halve or double a heavy mass.", "Values are capped at 50 mₑ. A heavier mass is only rough, and the interpolation's noise can make it far too light.", "r²SCAN puts europium's filled 4f states too high, so the holes here may be theirs where a real crystal's aren't.", "The remaining notes are on the crystal's structure and ground state.", "r²SCAN can make the volume of a compound of divalent Eu 5% too small.", "r²SCAN puts europium's filled 4f states too high, so the real gap may be much wider than r²SCAN's.", "r²SCAN can choose the wrong magnetic order, or give one to a crystal that really has none."], "caution": "Some of these results are doubtful; see the notes after them.", "structure": {"cell": {"a": 4.574, "c": 8.908}, "sites": [["Eu", "2c", "1/3", "2/3", 0.25], ["Be", "2a", 0, 0, 0], ["Be", "4f", "1/3", "2/3", 0.571], ["O", "2d", "2/3", "1/3", 0.25], ["O", "6g", 0.3355, 0, 0]], "relaxed_in": "r²SCAN", "starting_structure": "a calculated one, made by putting other elements into a structure from the Materials Project or the Crystallography Open Database and relaxing it with the learned potential PET-OMat"}, "values": {"electron_mass_mₑ": 0.61, "electron_masses_by_direction_mₑ": {"in the ab plane": 0.55, "along c": 0.8}, "electron_density_of_states_mass_mₑ": 0.39, "effective_density_of_conduction_states_at_300_K_per_cm3": 6.1e+18, "conduction_bottom_at": "Γ", "distance_to_the_next_conduction_band_of_its_spin_eV": 0.43, "distance_to_the_conduction_bottom_of_the_other_spin_eV": 0.17, "hole_mass_mₑ": "over 50", "hole_masses_by_direction_mₑ": {"in the ab plane": "over 50", "along c": "over 50"}, "hole_density_of_states_mass_mₑ": "over 50", "valence_top_at": "Γ", "distance_to_the_next_valence_band_of_its_spin_eV": 0.0, "distance_to_the_valence_top_of_the_other_spin_eV": "over 3"}, "ground_state": {"method": "r²SCAN", "program": "dft", "energy_above_hull_meV_per_atom": 25, "magnetic_order": "ferromagnetic", "kind_of_order_is_decided_in_this_method": false}, "notes_on_the_results": {"notes": ["Holes, whose edge lies at Γ: 240 mₑ in the ab plane and 120 along c, with a harmonic mean of 180. Their density-of-states mass, that of one band with both spins which would hold as many carriers as all their valleys do, is 62 mₑ. Two bands of one spin meet at the edge, to within 5 meV. The other spin's edge lies about 3.93 eV lower.", "HSE06 puts the valence top at M, so the holes' masses may differ from these.", "The gap of these bands, 0.69 eV, is well under HSE06's, 2.46, so their edges may be other states than the real ones, or have other shapes.", "A check of the slopes at some points suggests that the interpolation makes the holes about 12% too heavy.", "The remaining notes are on the crystal's structure and ground state.", "The magnetic order is undecided, since the lowest states are too close to rank with confidence.", "The gap depends on the order: in r²SCAN and on the same k-points, another state, with opposed spins and no net moment, has a gap that is 0.07 eV wider."]}, "run_times": {"this_property": ["r²SCAN single point with band energies, 5 runs (16 atoms, 384 k-points, spin-polarised): from 13 s (bands at 30 k-points) to 46 s (bands at 320 k-points) on 16 vCPUs, summing to 2.3 min.", "r²SCAN single point with band energies (16 atoms, 384 k-points, bands at 1 k-point, spin-polarised): 50 s on 4 vCPUs (Intel Xeon).", "BoltzTraP2, band interpolation and Boltzmann transport (16 atoms, 17 bands, 94 irreducible k-points): 8 s on 4 vCPUs (AMD EPYC).", "Together these used 41 vCPU-minutes."]}}